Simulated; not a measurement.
{"formula": "Ti2CuGa3", "space_group": "Fmmm", "property": "optical response and colour of a metal", "method": {"name": "r²SCAN", "program": "dft", "known_error": "In our tests on 21 metals, its reflectance near 633 nm missed the measured one by 4 percentage points in the median, but by 19 to 28 in copper, TiN and AuAl₂, and in an earlier test by 38 in VN."}, "notes": ["The spectrum is that of independent particles, without local fields or spin–orbit coupling. The free electrons' damping isn't calculated, but taken as 0.1 eV. The transitions between bands are smeared by 0.1 eV, and their lifetimes, which would smooth peaks and dips, are left out.", "A reflectance is a flat surface's at normal incidence, and the colour is that of its mirror reflection in daylight. They and ε are means over polarisations. The film is free-standing and has that mean ε, and the sunlight is AM1.5G. The sphere is far smaller than the wavelength, and a value for a range is a mean over photon energy. The dip is the lowest clear local minimum from 390 to 750 nm, and its place is only rough.", "The lowest plasmon is taken as the first energy at which ε₁ rises through zero with an ε₂ under 2, or under 5 if that zero is sharp. The strongest peak of energy loss can lie far higher. Over 8 eV ε₁ often grazes zero, so the plasmon can be many eV wide, and another zero could have counted. Its energy hasn't been tested against measurement."], "structure": {"cell": {"a": 5.878, "b": 8.357, "c": 14.503}, "sites": [["Ti", "8f", 0.25, 0.25, 0.25], ["Ti", "8g", 0.247, 0, 0], ["Cu", "8i", 0, 0, 0.3335], ["Ga", "8i", 0, 0, 0.1705], ["Ga", "16m", 0, 0.2442, 0.4148]], "relaxed_in": "r²SCAN", "starting_structure": "a calculated one from the Alexandria database"}, "values": {"unscreened_plasma_energy_of_free_electrons_eV": 2.45, "least_unscreened_plasma_energy_over_polarisations_eV": 1.76, "polarisation_of_plasmon_and_onset": "along a", "lowest_plasmon_eV": 15.47, "interband_onset_eV": null, "reflectance_percent": {"450 nm": 43, "550 nm": 42, "633 nm": 45, "650 nm": 46}, "permittivity_at_633_nm": {"ε1": 4.4, "ε2": 15}, "dip_in_reflectance": {"wavelength_nm": 510, "reflectance_percent": 42}, "interband_ε2": {"0.5 eV": 48, "0.75 eV": 39, "1 eV": 32, "1.25 eV": 27, "1.5 eV": 22, "2 eV": 15, "3 eV": 14, "5 eV": 19}, "colour_CIELAB": {"L*": 71, "a*": 2, "b*": 0, "C*": 2}, "sunlight_absorbed_by_an_opaque_piece_percent": 49, "daylight_through_a_10_nm_film_percent": 31, "width_of_hyperbolic_range_eV": 0.0, "absorption_of_a_small_sphere_in_water_um2_per_um3": {"400 to 700 nm": 12, "700 to 1350 nm": 5.6}, "mean_interband_ε2_from_800_to_2500_nm": 32}, "ground_state": {"method": "r²SCAN", "program": "dft", "energy_above_hull_meV_per_atom": 29, "magnetic_order": "none"}, "notes_on_the_results": {"notes": ["The free electrons' plasma energy is 2.45 eV (3.4 along a, 1.9 along b and 1.8 along c). The plasmon is given for light polarised along a, where the crystal conducts best. That polarisation's ε₁ first rises through zero at 1.79 eV, but with an ε₂ of 16 that is too damped to count as a plasmon. The lowest zero that is sharp, or has little loss, is the plasmon at 15.47 eV.", "Up to 8 eV, the mean ε₂ of the transitions between bands has a local peak of 20 at 4.8 eV. For light polarised along a, the ε₂ of the transitions between bands is already over 1 at 0.3 eV, the lowest energy that is looked at, so no onset is given. A clear window, in which it stays under 1 just above the plasmon, is looked for only where the plasmon lies under 5 eV.", "The absorption of a small sphere of it in water has no strong, clear peak between 0.5 and 5 eV, but rises to 30 μm² per μm³ by 5 eV. The sphere's plasmon needs ε₁ near −3.5 and a small ε₂.", "From 0.3 eV, the lowest energy that is looked at, to 1.79 eV, ε₁ is negative for one polarisation and positive for another, and that is the widest of several such stretches. But to count as hyperbolic it has to be larger in size than ε₂ in both, and no such range is 0.05 eV wide. Within that stretch it comes nearest at 0.56 eV, where ε is −51 + 47i along a, 26 + 44i along b and 18 + 46i along c."]}, "run_times": {"this_property": ["r²SCAN single point with independent-particle optics (12 atoms, 324 k-points, 158 bands, k·p interpolation between the k-points): 1.8 min on 4 vCPUs (AMD EPYC)."]}}